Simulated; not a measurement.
{"material": "amorphous B₄₄H₂₈Si₂₈ at 1.985 g/cm³", "family": "covalent amorphous films", "design": {"base": "B", "second": "Si", "second_percent": 28, "third": "H", "third_percent": 28, "fourth": null, "fourth_percent": 0, "packing": 92}, "nominal_atomic_percent": {"B": 44.0, "H": 28.0, "Si": 28.0}, "method": "One cell of this glass, which learned potentials quenched from the melt and DFT then relaxed. One cell's values scatter about the glass's. Springs hindered gas molecules from forming while it was hot, and where there is Si they also hinder any O from bonding to C or H. The density is an input. So fast a quench leaves far more dangling bonds than a real film has, and the composition may really crystallise or unmix. VASP then calculated the cells in r²SCAN+rVV10 at one k-point, without spin. A cell counts as relaxed if no force is over 0.15 eV/Å. A learned potential proposes how the ions follow a strain or a field, and directions in which it slides are pinned. That can leave one cell's modulus a fifth too high. The moduli are Voigt's averages, an upper bound. Neighbours are counted within 0.4 Å of the sum of their covalent radii but not across four-membered rings, and their means are over the atoms other than hydrogen. The mean bond length averages each kind of bond's median, and leaves out bonds to hydrogen. The formation energy is from the elements' crystals and molecules, whose runs had their own cutoff and k-meshes, with no correction. The electrons' responses are plain r²SCAN's. The spectrum is of independent electrons on a finer mesh, with the empty bands raised by HSE06's shift. The index is at 633 nm, from ε∞ in a finite field, with that spectrum's dispersion. A defect's absorption can pull a cell's index below √ε∞.", "check_against_measurements": {"summary": "Against measurements on deposited films, at their measured densities, this method's mean error, and its root-mean-square error in a change, were: Young's modulus 15% high and 31% (9 cases, and 4 with no value); index 31% high and 76% (10 cases, and 7 with no value); dielectric constant κ 4% low and 23% (13 cases, and 1 with no value). Over amorphous materials of all sorts, they were 1% high and 2% for 50 bond lengths, and 1% high and 13% for 53 coordination numbers. The index did no better than predicting no change. No formation energy or thermal conductivity was compared.", "properties": {"Young's modulus": {"bar": "missed, with an error in a change of 31%, against a bar of 22% and 143% for predicting no change", "least_change_taken_as_resolved": "37%"}, "dielectric constant κ": {"bar": "missed, with an error in a change of 23%, against a bar of 15% and 40% for predicting no change", "least_change_taken_as_resolved": "27%"}, "mean bond length": {"bar": "missed, with an error in a change of 2.7% among films, against a bar of 2% and 22% for predicting no change", "least_change_taken_as_resolved": "4%"}, "mean coordination number": {"bar": "missed, with an error in a change of 13% (15% among films), against a bar of 10% and 69% for predicting no change", "least_change_taken_as_resolved": "17%"}}, "failed": {"refractive index": "an error in a change of 76%, against a bar of 3.5% and 18% for predicting no change"}}, "atoms_in_the_cell": {"B": 55, "H": 35, "Si": 35}, "density_g_per_cm3": 1.985, "youngs_modulus_gpa": 100.581, "mean_coordination": 5.233, "mean_bond_length_angstrom": 1.934, "formation_energy_ev_per_atom": 0.095, "pressure_gpa": 2.699, "bulk_modulus_gpa": 66.709, "shear_modulus_gpa": 40.274, "failures": [], "structure_from_the_learned_potential": {"cubic_cell_side_angstrom": 11.05, "positions_angstrom": {"B": [[1.582, 5.239, 9.45], [6.878, 2.173, 2.79], [2.38, 10.443, 2.391], [6.731, 4.617, 6.132], [7.095, 5.346, 4.632], [8.231, 7.696, 5.953], [3.818, 10.136, 3.653], [8.558, 4.813, 5.669], [2.828, 4.068, 9.758], [1.232, 10.477, 4.999], [3.429, 5.367, 7.282], [6.907, 7.068, 4.782], [6.403, 5.821, 7.526], [5.863, 1.393, 4.014], [1.431, 8.836, 2.681], [0.576, 9.063, 4.245], [6.735, 9.928, 3.085], [2.886, 9.996, 0.835], [1.46, 7.6, 3.985], [3.218, 9.029, 2.191], [3.576, 6.839, 8.145], [4.881, 5.652, 8.396], [5.83, 5.993, 5.649], [9.41, 5.331, 7.265], [8.255, 5.905, 8.419], [5.461, 1.238, 2.275], [5.279, 10.92, 3.326], [2.94, 10.355, 5.248], [2.357, 0.214, 3.894], [6.021, 10.729, 1.711], [7.836, 4.543, 7.389], [3.945, 4.164, 8.42], [4.417, 4.87, 9.952], [6.959, 1.105, 1.365], [3.802, 8.908, 5.051], [8.17, 10.792, 3.619], [4.147, 6.59, 9.777], [9.176, 7.103, 7.477], [9.561, 6.422, 5.947], [1.943, 6.055, 7.918], [8.476, 6.364, 4.644], [7.628, 1.337, 4.184], [4.177, 8.296, 3.421], [8.251, 1.14, 2.546], [6.621, 10.937, 4.486], [7.768, 10.664, 1.894], [2.231, 4.328, 8.091], [0.886, 10.512, 3.298], [2.74, 7.48, 2.768], [6.459, 7.398, 6.502], [1.972, 8.751, 5.399], [2.921, 5.607, 10.605], [3.101, 7.403, 4.51], [2.409, 6.772, 9.431], [7.45, 7.329, 7.944]], "H": [[0.566, 0.022, 5.792], [10.504, 8.794, 4.5], [9.12, 10.274, 4.092], [0.469, 5.152, 9.849], [1.862, 7.43, 10.368], [4.625, 3.173, 8.096], [6.822, 4.794, 3.627], [3.715, 7.866, 7.462], [9.521, 8.448, 2.711], [10.369, 4.73, 7.605], [8.201, 1.932, 5.032], [10.167, 2.623, 6.88], [0.638, 8.517, 1.709], [9.36, 1.699, 2.257], [6.417, 10.476, 5.585], [6.052, 3.48, 6.017], [8.253, 10.548, 6.54], [8.547, 8.809, 5.698], [6.983, 3.338, 2.657], [1.659, 8.401, 6.492], [9.124, 3.884, 5.189], [8.449, 10.047, 1.145], [2.566, 1.384, 3.942], [1.118, 6.497, 7.199], [5.47, 10.148, 0.834], [10.659, 6.573, 5.544], [9.905, 8.395, 0.336], [4.694, 7.396, 10.445], [7.779, 3.466, 7.895], [0.268, 2.6, 4.549], [1.604, 3.505, 7.5], [9.091, 6.44, 3.632], [0.716, 6.683, 4.076], [3.383, 10.986, 6.177], [10.994, 0.015, 2.838]], "Si": [[6.152, 8.066, 3.171], [4.862, 2.429, 5.367], [1.364, 8.61, 9.41], [8.79, 9.817, 9.529], [2.384, 0.847, 8.799], [10.433, 10.922, 10.711], [6.882, 7.516, 0.919], [3.428, 3.86, 4.297], [6.827, 1.995, 10.624], [2.588, 5.859, 1.536], [5.606, 3.932, 0.212], [8.794, 5.155, 10.194], [6.067, 0.834, 8.703], [9.12, 7.803, 1.453], [5.024, 8.76, 6.685], [0.19, 0.049, 8.436], [10.088, 1.845, 0.733], [3.214, 10.056, 9.934], [9.766, 1.806, 8.049], [4.12, 2.162, 1.141], [4.239, 1.671, 7.512], [8.969, 2.872, 10.026], [8.118, 0.252, 7.802], [7.302, 5.264, 0.957], [6.947, 8.403, 9.67], [1.249, 3.255, 3.647], [0.598, 4.788, 2.052], [9.588, 5.571, 1.311], [1.018, 9.56, 0.442], [2.476, 2.325, 10.594], [3.855, 5.791, 5.395], [1.058, 2.611, 1.383], [5.228, 9.741, 8.852], [10.353, 8.604, 8.342], [4.088, 4.216, 2.127]]}}, "structure_relaxed_by_dft": {"cubic_cell_side_angstrom": 11.05, "positions_angstrom": {"B": [[1.553, 5.223, 9.437], [6.89, 2.157, 2.774], [2.352, 10.414, 2.42], [6.747, 4.616, 6.188], [7.085, 5.318, 4.65], [8.229, 7.668, 5.947], [3.823, 10.141, 3.668], [8.572, 4.821, 5.696], [2.819, 4.059, 9.745], [1.23, 10.549, 5.012], [3.379, 5.337, 7.236], [6.897, 7.028, 4.78], [6.301, 5.827, 7.451], [5.894, 1.379, 4.018], [1.418, 8.901, 2.717], [0.579, 9.087, 4.298], [6.738, 9.892, 3.083], [2.841, 10.021, 0.815], [1.453, 7.645, 3.996], [3.226, 9.069, 2.242], [3.513, 6.825, 8.09], [4.827, 5.647, 8.345], [5.829, 5.967, 5.63], [9.459, 5.348, 7.288], [8.452, 5.969, 8.49], [5.46, 1.223, 2.287], [5.287, 10.905, 3.335], [2.955, 10.356, 5.258], [2.34, 0.251, 3.925], [6.008, 10.707, 1.716], [7.83, 4.63, 7.46], [3.919, 4.135, 8.385], [4.401, 4.878, 9.911], [6.951, 1.077, 1.346], [3.788, 8.913, 5.068], [8.186, 10.761, 3.594], [4.116, 6.595, 9.721], [9.235, 7.107, 7.471], [9.568, 6.417, 5.925], [1.9, 6.023, 7.893], [8.485, 6.338, 4.649], [7.657, 1.316, 4.167], [4.193, 8.257, 3.425], [8.264, 1.116, 2.509], [6.643, 10.918, 4.479], [7.762, 10.635, 1.879], [2.197, 4.293, 8.078], [0.864, 10.582, 3.343], [2.786, 7.474, 2.773], [6.476, 7.372, 6.516], [1.984, 8.786, 5.417], [2.899, 5.623, 10.573], [3.126, 7.387, 4.473], [2.366, 6.774, 9.406], [7.422, 7.245, 7.969]], "H": [[0.587, 0.103, 5.821], [10.509, 8.801, 4.556], [9.145, 10.252, 4.061], [0.447, 5.118, 9.865], [1.702, 7.403, 10.336], [4.701, 3.181, 8.126], [6.821, 4.741, 3.654], [3.662, 7.872, 7.442], [9.558, 8.465, 2.684], [10.419, 4.72, 7.582], [8.24, 1.92, 5.009], [10.05, 2.703, 6.871], [0.644, 8.533, 1.752], [9.383, 1.721, 2.293], [6.435, 10.448, 5.577], [6.085, 3.453, 6.102], [8.231, 10.611, 6.505], [8.513, 8.791, 5.687], [6.996, 3.321, 2.629], [1.693, 8.425, 6.515], [9.134, 3.881, 5.228], [8.42, 10.002, 1.119], [2.595, 1.41, 3.952], [1.074, 6.463, 7.173], [5.441, 10.115, 0.852], [10.674, 6.582, 5.541], [9.988, 8.286, 0.314], [4.671, 7.432, 10.353], [7.729, 3.564, 8.018], [0.414, 2.626, 4.682], [1.561, 3.455, 7.512], [9.079, 6.419, 3.624], [0.704, 6.72, 4.026], [3.408, 11.004, 6.185], [10.975, 0.097, 2.887]], "Si": [[6.159, 8.029, 3.18], [4.863, 2.413, 5.351], [1.326, 8.632, 9.374], [8.726, 9.809, 9.481], [2.39, 0.845, 8.842], [10.349, 10.89, 10.7], [6.927, 7.518, 0.944], [3.505, 3.861, 4.225], [6.803, 1.958, 10.6], [2.611, 5.889, 1.498], [5.631, 3.964, 0.145], [8.876, 5.174, 10.238], [6.042, 0.819, 8.661], [9.172, 7.755, 1.45], [5.028, 8.726, 6.668], [0.191, 0.145, 8.45], [10.058, 1.822, 0.743], [3.213, 10.0, 9.917], [9.75, 1.865, 8.049], [4.132, 2.149, 1.155], [4.207, 1.701, 7.512], [8.926, 2.882, 10.038], [8.115, 0.289, 7.78], [7.329, 5.256, 0.978], [6.928, 8.359, 9.693], [1.291, 3.262, 3.665], [0.632, 4.79, 2.072], [9.624, 5.522, 1.358], [0.955, 9.553, 0.437], [2.482, 2.336, 10.634], [3.861, 5.78, 5.367], [1.052, 2.594, 1.416], [5.228, 9.711, 8.84], [10.357, 8.697, 8.251], [4.142, 4.263, 2.067]]}}, "run_times": ["melt and quenches on learned NEPs in LAMMPS, and an anneal on PET-MAD-S 1.6, 6 runs (125 atoms): 3,812 to 6,957 s each on 4 vCPUs (AMD EPYC, Intel Xeon).", "r²SCAN+rVV10 relaxation in VASP, 6 runs (125 atoms): 470 to 969 s each on 16 vCPUs (AMD EPYC, Intel Xeon).", "r²SCAN response to a field in VASP, 4 runs (125 atoms): 702 to 1,292 s each on 16 vCPUs (AMD EPYC, Intel Xeon).", "r²SCAN+rVV10 force constants in VASP, with no result: 643 s on 16 vCPUs (AMD EPYC).", "r²SCAN+rVV10 elastic constants in VASP, 6 runs (125 atoms): 704 to 1,371 s each on 16 vCPUs (AMD EPYC, Intel Xeon).", "HSE06 levels in VASP, 4 runs (125 atoms): 54 to 74 s each on 16 vCPUs (AMD EPYC, Intel Xeon).", "r²SCAN optical spectrum in VASP, 4 runs (125 atoms): 214 to 409 s each on 16 vCPUs (AMD EPYC, Intel Xeon).", "r²SCAN+rVV10 force constants in VASP, 3 runs (125 atoms): 430 to 788 s each on 16 vCPUs (AMD EPYC, Intel Xeon)."]}